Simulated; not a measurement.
{"formula": "KSn2(AsO4)3", "space_group": "R-3c", "property": "large polarons", "method": {"name": "r²SCAN, by Fröhlich's model and Feynman's solution of it, from the band masses, the Born charges and the vibrations at Γ", "program": "dft", "known_error": "In our tests on six simple semiconductors and halides, the electrons' coupling lay within 20% of the value that follows from measurements in five (listed by Devreese, arXiv:cond-mat/0004497) and was half of it in CuCl (whose measured phonon we took from memory), and holes, edges of d or f bands and compounds of Pb, Bi or Po weren't tested."}, "notes": ["Spin–orbit coupling is left out. Where an edge is made of the levels of Sn or As, other than s levels, it can change that carrier's mass severalfold, and the other values change with the mass.", "Masses are in electron masses, at the polar phonons' energy from each band edge, and α is the Fröhlich coupling. The model leaves out short-range forces, which can trap a carrier whatever its α.", "The remaining notes are on the crystal's structure and ground state.", "The gap in r²SCAN is typically 20 to 30% too narrow, by our tests."], "caution": "Some of these results are doubtful; see the notes after them.", "structure": {"cell": {"a": 8.87, "c": 24.298}, "sites": [["K", "6b", 0, 0, 0], ["Sn", "12c", 0, 0, 0.1491], ["As", "18e", 0.2828, 0, 0.25], ["O", "36f", 0.0323, 0.1895, 0.905], ["O", "36f", 0.0637, 0.2157, 0.1945]], "relaxed_in": "r²SCAN", "starting_structure": "a calculated one from the Materials Cloud three-dimensional crystals database, as copied in the data set Massive Atomic Diversity"}, "values": {"electron_frohlich_coupling": null, "electron_polaron_binding_meV": null, "electron_polaron_mass_m_e": null, "hole_frohlich_coupling": null, "hole_polaron_binding_meV": null, "hole_polaron_mass_m_e": null, "mean_longitudinal_polar_phonon_meV": null}, "ground_state": {"method": "r²SCAN", "program": "dft", "energy_above_hull_meV_per_atom": 13, "magnetic_order": "none"}, "notes_on_the_results": {"notes": ["A vibration at Γ is imaginary, at 87i cm⁻¹, so the crystal would distort. That vibration's kinetic energy is 97% O.", "ε∞ is 2.92. What follows is for the undistorted crystal, and leaves out any vibration that stays imaginary with the long wave's own field. By the others, 1/ε∞ − 1/ε₀, as a mean over directions, is 0.205. The longitudinal polar modes that screen most lie between 27 and 121 meV. One mean stands for them only roughly. Of all this, only ε∞ counts as a value.", "Electrons, at Γ: the conductivity mass is 0.35, and α uses ⟨√m⟩² = 0.35. Summed over the polar modes, α is 1.99, and with a mean phonon of 56 meV the length √(ħ/2mω) is 14.0 Å. The polaron is bound by 114 meV, and its mass is 0.51. None of these numbers for the electrons counts as a value, since the crystal would distort.", "Holes, at Γ: the conductivity mass is 2.9, and α uses ⟨√m⟩² = 3.1. Summed over the polar modes, α is 5.87, and with a mean phonon of 56 meV the length √(ħ/2mω) is 4.7 Å. The polaron is bound by 368 meV, and its mass is 27. With the band's anisotropy, the coupling is taken to add to the polaron's mass as α = 6.48 would in a round band. The polaron's binding and mass are unsure, since so strongly coupled a carrier may well trap itself and hop, which a large polaron's model doesn't describe. None of these numbers for the holes counts as a value, since the crystal would distort.", "The remaining notes are on the crystal's structure and ground state.", "The crystal lies 13 meV per atom above another structure of this formula, one built by analogy with a form of KSn₂P₃O₁₂, in space group R-3."]}, "run_times": {"this_property": ["r²SCAN DFPT Γ-point phonons, permittivity and Born charges with their ground state (36 atoms, 3×3×3 k-mesh, further k-points of its own for the field's response): 2.5 min on 16 vCPUs (Intel Xeon).", "r²SCAN single point with band energies (36 atoms, 16 k-points, bands at 56 k-points): 23 s on 16 vCPUs (Intel Xeon).", "Together these used 47 vCPU-minutes."]}}